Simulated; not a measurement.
{"formula": "Mg14VSn", "space_group": "Amm2", "property": "magnetic ground state among collinear orders", "method": {"name": "r²SCAN", "program": "dft", "known_error": "On metals of V to Ni other than oxides and halides in our tests, it told rightly whether a magnet has a net moment or is an antiferromagnet in 82 of 96, made strong magnets' net moments 14% too large on average, and gave moments to 13 of 22 that have no magnetic order. Its competing phases and elements may have used any of our builds. Put on one zero, their energies agreed within 0.13 meV per atom in nine of ten, but about one magnetic run in fifty ended in another state."}, "notes": ["The moments are spins alone, and a site's is that within a sphere whose radius is about 0.4 of its atom's shortest bond.", "The values with spin–orbit coupling rest on a further run, with no atom moved and the spins started along c. All the others leave it out.", "Plain r²SCAN's moments in the antiferromagnetic metals that we tested were about right where the measured ones are large, but 1 to 2 μB too high where those are about 2 μB or less. Plain r²SCAN also gives moments, small or large, to many metals that have no magnetic order."], "caution": "Some of these results are doubtful; see the notes after them.", "values": {"magnetic_order": "antiferromagnetic", "kind_of_order_is_decided_in_this_method": true, "net_moment_μB_per_formula_unit": 0.0, "site_moments_μB": {"V": [3.0, -3.0]}, "with_spin_orbit": {"sizes_of_spin_moments_μB": {"V": 3.0}}, "without_it_on_the_same_k_points": {"sizes_of_spin_moments_μB": {"V": 3.0}}, "list_of_orders": [{"order": "the ground state's order (spins opposed in all of the V–V pairs at 6.23 Å, half at 6.32 Å and all at 10.25 Å)", "energy_meV_per_magnetic_atom": -103}, {"order": "spins opposed in all of the V–V pairs at 6.23 Å, half at 6.32 Å and none at 10.25 Å", "energy_meV_per_magnetic_atom": -92}, {"order": "spins opposed in none of the V–V pairs at 6.23 Å, all at 6.32 Å and all at 10.25 Å", "energy_meV_per_magnetic_atom": -58}, {"order": "spins opposed in none of the V–V pairs at 6.23 Å, all at 6.32 Å and none at 10.25 Å", "energy_meV_per_magnetic_atom": -36}, {"order": "parallel spins", "energy_meV_per_magnetic_atom": 0}]}, "structure": {"cell": {"a": 10.244, "b": 6.221, "c": 10.993}, "sites": [["Mg", "2a", 0, 0, 0.0003], ["Mg", "2a", 0, 0, 0.5], ["Mg", "4c", 0.2477, 0, 0.6661], ["Mg", "4c", 0.2523, 0, 0.1628], ["Mg", "4d", 0, 0.2495, 0.2513], ["Mg", "4e", 0.5, 0.2488, 0.2479], ["Mg", "8f", 0.2549, 0.2461, 0.9154], ["V", "2b", 0.5, 0, -0.0006], ["Sn", "2b", 0.5, 0, 0.5019]], "relaxed_in": "r²SCAN", "starting_structure": "a calculated one from the Alexandria database"}, "ground_state": {"method": "r²SCAN", "program": "dft", "energy_above_hull_meV_per_atom": 60}, "notes_on_the_results": {"notes": ["By their coarse meshes of k-points, the list's energies can be several meV off.", "Spins are opposed in all of the V–V pairs at 6.22 Å and in half at 6.32 Å. The spins form alternating (111) layers, 4.8 Å apart. With its spins parallel, the net moment is 3.47 μB per formula unit, which counts the spin outside the spheres too.", "This is the lowest state found from seven collinear starts. The list's distances and energies, per V, are from rougher runs with fewer k-points, on the structure relaxed from parallel spins. With the two compared states relaxed and with the full k-points, this state lies 96 meV per V below parallel spins. The list leaves out further states, from +63 up."]}}